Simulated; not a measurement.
{"formula": "Y3NbO7", "space_group": "C222_1", "property": "infrared spectrum", "method": {"name": "r²SCAN, from the harmonic vibrations at Γ and the Born charges", "program": "dft", "known_error": "In our tests of r²SCAN on 200 measured infrared and Raman lines of 41 crystals, half of the frequencies were within 1.6% and nine in ten within 7%, soft ones worst, but no intensity was compared with a measurement."}, "notes": ["By symmetry, the optical modes are 14A, seen in Raman spectra alone; and 18B1 + 15B2 + 16B3, seen in both Raman and infrared spectra.", "Only a few kinds of bond are examined in naming a mode's motion, so it may also stretch others.", "The lines are at their harmonic, transverse frequencies. Stability away from Γ wasn't calculated. Intensities are areas, averaged over directions and for a mole of the formula as it's written. A relative one has the largest as 100, and is null where symmetry forbids the line. Brackets give the direction of the field that is absorbed. Only the main shares of the kinetic energy are given.", "The remaining notes are on the crystal's structure and ground state.", "In a wide-gap oxide of Ti, V, Nb, Ta, Mo or W, the gap in r²SCAN is typically 0 to 15% below the measured edge of absorption, by our tests."], "caution": "Some of these results are doubtful; see the notes after them.", "structure": {"cell": {"a": 7.514, "b": 10.486, "c": 7.428}, "sites": [["Y", "4a", 0.0353, 0, 0], ["Y", "8c", 0.2322, 0.2681, 0.759], ["Nb", "4a", 0.5024, 0, 0], ["O", "4b", 0, 0.1289, 0.25], ["O", "4b", 0, 0.5691, 0.25], ["O", "4b", 0, 0.8604, 0.25], ["O", "8c", 0.1787, 0.372, 0.0447], ["O", "8c", 0.2057, 0.3769, 0.4767]], "relaxed_in": "r²SCAN", "starting_structure": "a calculated one from the Alexandria database"}, "values": {"infrared_active_lines": 49, "strongest_line_cm-1": 356, "its_intensity_km_per_mol": 1841, "total_intensity_km_per_mol": 13347, "highest_polar_longitudinal_frequency_cm-1": 863, "lines": [{"frequency_cm-1": 85, "symmetry": "B1 (∥ c)", "relative_intensity": 0, "raman_active": true, "kinetic_energy": "Y 50%, O 46%"}, {"frequency_cm-1": 94, "symmetry": "B1 (∥ c)", "relative_intensity": 11, "raman_active": true, "kinetic_energy": "Nb 66%, Y 19%"}, {"frequency_cm-1": 104, "symmetry": "A", "relative_intensity": null, "raman_active": true, "kinetic_energy": "Y 80%, O 20%"}, {"frequency_cm-1": 105, "symmetry": "B2 (∥ b)", "relative_intensity": 0, "raman_active": true, "kinetic_energy": "Y 59%, O 26%, Nb 15%"}, {"frequency_cm-1": 112, "symmetry": "B3 (∥ a)", "relative_intensity": 0, "raman_active": true, "kinetic_energy": "Y 85%"}, {"frequency_cm-1": 123, "symmetry": "A", "relative_intensity": null, "raman_active": true, "kinetic_energy": "Y 76%, Nb 19%"}, {"frequency_cm-1": 131, "symmetry": "B1 (∥ c)", "relative_intensity": 4, "raman_active": true, "kinetic_energy": "Y 84%"}, {"frequency_cm-1": 132, "symmetry": "B2 (∥ b)", "relative_intensity": 9, "raman_active": true, "kinetic_energy": "O 60%, Y 29%"}, {"frequency_cm-1": 144, "symmetry": "B1 (∥ c)", "relative_intensity": 9, "raman_active": true, "kinetic_energy": "Y 56%, O 40%"}, {"frequency_cm-1": 150, "symmetry": "B3 (∥ a)", "relative_intensity": 27, "raman_active": true, "kinetic_energy": "Y 77%, O 18%"}, {"frequency_cm-1": 166, "symmetry": "B1 (∥ c)", "relative_intensity": 0, "raman_active": true, "kinetic_energy": "Y 93%"}, {"frequency_cm-1": 175, "symmetry": "A", "relative_intensity": null, "raman_active": true, "kinetic_energy": "Y 89%"}, {"frequency_cm-1": 176, "symmetry": "B1 (∥ c)", "relative_intensity": 0, "raman_active": true, "kinetic_energy": "Y 66%, Nb 20%"}, {"frequency_cm-1": 184, "symmetry": "A", "relative_intensity": null, "raman_active": true, "kinetic_energy": "O 36%, Y 34%, Nb 30%"}, {"frequency_cm-1": 192, "symmetry": "B1 (∥ c)", "relative_intensity": 0, "raman_active": true, "kinetic_energy": "Nb 47%, Y 31%, O 22%"}, {"frequency_cm-1": 201, "symmetry": "B3 (∥ a)", "relative_intensity": 32, "raman_active": true, "kinetic_energy": "Y 44%, O 36%, Nb 20%"}, {"frequency_cm-1": 205, "symmetry": "B2 (∥ b)", "relative_intensity": 30, "raman_active": true, "kinetic_energy": "Y 75%, O 22%"}, {"frequency_cm-1": 219, "symmetry": "B2 (∥ b)", "relative_intensity": 0, "raman_active": true, "kinetic_energy": "Y 78%, O 20%"}, {"frequency_cm-1": 222, "symmetry": "B3 (∥ a)", "relative_intensity": 0, "raman_active": true, "kinetic_energy": "Y 83%, O 17%"}, {"frequency_cm-1": 233, "symmetry": "A", "relative_intensity": null, "raman_active": true, "kinetic_energy": "Y 82%, O 18%"}, {"frequency_cm-1": 237, "symmetry": "B1 (∥ c)", "relative_intensity": 17, "raman_active": true, "kinetic_energy": "O 90%"}, {"frequency_cm-1": 237, "symmetry": "B2 (∥ b)", "relative_intensity": 23, "raman_active": true, "kinetic_energy": "Y 50%, O 35%, Nb 15%"}, {"frequency_cm-1": 245, "symmetry": "B2 (∥ b)", "relative_intensity": 0, "raman_active": true, "kinetic_energy": "O 44%, Nb 32%, Y 24%"}, {"frequency_cm-1": 253, "symmetry": "B1 (∥ c)", "relative_intensity": 87, "raman_active": true, "kinetic_energy": "O 77%, Y 20%"}, {"frequency_cm-1": 256, "symmetry": "B3 (∥ a)", "relative_intensity": 0, "raman_active": true, "kinetic_energy": "O 88%"}, {"frequency_cm-1": 276, "symmetry": "A", "relative_intensity": null, "raman_active": true, "kinetic_energy": "O 87%"}, {"frequency_cm-1": 280, "symmetry": "B1 (∥ c)", "relative_intensity": 41, "raman_active": true, "kinetic_energy": "O 92%"}, {"frequency_cm-1": 281, "symmetry": "B2 (∥ b)", "relative_intensity": 0, "raman_active": true, "kinetic_energy": "Y 64%, O 35%"}, {"frequency_cm-1": 297, "symmetry": "B2 (∥ b)", "relative_intensity": 19, "raman_active": true, "kinetic_energy": "O 56%, Nb 31%"}, {"frequency_cm-1": 300, "symmetry": "B3 (∥ a)", "relative_intensity": 8, "raman_active": true, "kinetic_energy": "O 91%"}, {"frequency_cm-1": 305, "symmetry": "B1 (∥ c)", "relative_intensity": 2, "raman_active": true, "kinetic_energy": "O 90%"}, {"frequency_cm-1": 306, "symmetry": "B2 (∥ b)", "relative_intensity": 75, "raman_active": true, "kinetic_energy": "O 67%, Y 24%"}, {"frequency_cm-1": 309, "symmetry": "A", "relative_intensity": null, "raman_active": true, "kinetic_energy": "O 96%"}, {"frequency_cm-1": 321, "symmetry": "B3 (∥ a)", "relative_intensity": 2, "raman_active": true, "kinetic_energy": "O 91%"}, {"frequency_cm-1": 329, "symmetry": "A", "relative_intensity": null, "raman_active": true, "kinetic_energy": "O 73%, Y 19%"}, {"frequency_cm-1": 338, "symmetry": "A", "relative_intensity": null, "raman_active": true, "kinetic_energy": "O 66%, Nb 26%"}, {"frequency_cm-1": 352, "symmetry": "B3 (∥ a)", "relative_intensity": 25, "raman_active": true, "kinetic_energy": "O 96%"}, {"frequency_cm-1": 356, "symmetry": "B3 (∥ a)", "relative_intensity": 100, "raman_active": true, "kinetic_energy": "O 64%, Nb 23%"}, {"frequency_cm-1": 360, "symmetry": "B1 (∥ c)", "relative_intensity": 5, "raman_active": true, "kinetic_energy": "O 92%"}, {"frequency_cm-1": 373, "symmetry": "B2 (∥ b)", "relative_intensity": 0, "raman_active": true, "kinetic_energy": "O 98%"}, {"frequency_cm-1": 389, "symmetry": "B3 (∥ a)", "relative_intensity": 2, "raman_active": true, "kinetic_energy": "O 97%"}, {"frequency_cm-1": 397, "symmetry": "B1 (∥ c)", "relative_intensity": 0, "raman_active": true, "kinetic_energy": "O 96%"}, {"frequency_cm-1": 404, "symmetry": "B2 (∥ b)", "relative_intensity": 6, "raman_active": true, "kinetic_energy": "O 87%"}, {"frequency_cm-1": 419, "symmetry": "A", "relative_intensity": null, "raman_active": true, "kinetic_energy": "O 97%"}, {"frequency_cm-1": 423, "symmetry": "B2 (∥ b)", "relative_intensity": 37, "raman_active": true, "kinetic_energy": "O 53%, Nb 42%"}, {"frequency_cm-1": 441, "symmetry": "A", "relative_intensity": null, "raman_active": true, "kinetic_energy": "O 100%"}, {"frequency_cm-1": 443, "symmetry": "B3 (∥ a)", "relative_intensity": 3, "raman_active": true, "kinetic_energy": "O 85%"}, {"frequency_cm-1": 450, "symmetry": "B1 (∥ c)", "relative_intensity": 13, "raman_active": true, "kinetic_energy": "O 96%", "motion": "stretches Nb–O"}, {"frequency_cm-1": 472, "symmetry": "B2 (∥ b)", "relative_intensity": 9, "raman_active": true, "kinetic_energy": "O 89%"}, {"frequency_cm-1": 477, "symmetry": "B3 (∥ a)", "relative_intensity": 19, "raman_active": true, "kinetic_energy": "O 98%"}, {"frequency_cm-1": 478, "symmetry": "B1 (∥ c)", "relative_intensity": 2, "raman_active": true, "kinetic_energy": "O 100%"}, {"frequency_cm-1": 505, "symmetry": "B1 (∥ c)", "relative_intensity": 17, "raman_active": true, "kinetic_energy": "O 94%"}, {"frequency_cm-1": 510, "symmetry": "B3 (∥ a)", "relative_intensity": 1, "raman_active": true, "kinetic_energy": "O 95%"}, {"frequency_cm-1": 531, "symmetry": "A", "relative_intensity": null, "raman_active": true, "kinetic_energy": "O 97%"}, {"frequency_cm-1": 542, "symmetry": "A", "relative_intensity": null, "raman_active": true, "kinetic_energy": "O 97%", "motion": "stretches Nb–O"}, {"frequency_cm-1": 567, "symmetry": "B2 (∥ b)", "relative_intensity": 5, "raman_active": true, "kinetic_energy": "O 91%"}, {"frequency_cm-1": 599, "symmetry": "B3 (∥ a)", "relative_intensity": 9, "raman_active": true, "kinetic_energy": "O 99%"}, {"frequency_cm-1": 641, "symmetry": "B1 (∥ c)", "relative_intensity": 25, "raman_active": true, "kinetic_energy": "O 99%", "motion": "stretches Nb–O"}, {"frequency_cm-1": 647, "symmetry": "B2 (∥ b)", "relative_intensity": 31, "raman_active": true, "kinetic_energy": "O 94%", "motion": "stretches Nb–O"}, {"frequency_cm-1": 655, "symmetry": "B3 (∥ a)", "relative_intensity": 13, "raman_active": true, "kinetic_energy": "O 98%", "motion": "stretches Nb–O"}, {"frequency_cm-1": 697, "symmetry": "B1 (∥ c)", "relative_intensity": 0, "raman_active": true, "kinetic_energy": "O 98%", "motion": "stretches Nb–O"}, {"frequency_cm-1": 774, "symmetry": "A", "relative_intensity": null, "raman_active": true, "kinetic_energy": "O 99%", "motion": "stretches Nb–O"}, {"frequency_cm-1": 861, "symmetry": "B3 (∥ a)", "relative_intensity": 1, "raman_active": true, "kinetic_energy": "O 99%", "motion": "stretches Nb–O"}]}, "ground_state": {"method": "r²SCAN", "program": "dft", "energy_above_hull_meV_per_atom": 7, "magnetic_order": "none"}, "notes_on_the_results": {"notes": ["The second strongest line, at 253 cm⁻¹, is 87% as strong as the strongest, so a small error could make them change places.", "The Born charges, as means over directions and each element's atoms, are 3.92 for Y, 6.85 for Nb and −2.66 for O. A line's dipole needn't follow from the mean Born charges, since their principal values run from −4.86 to −1.40 for O."]}, "run_times": {"this_property": ["r²SCAN DFPT Γ-point phonons, permittivity and Born charges with their ground state (22 atoms, 36 k-points, further k-points of its own for the field's response): 81 s on 16 vCPUs (AMD EPYC)."]}}